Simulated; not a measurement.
{"formula": "ZrAuGa", "space_group": "P-6m2", "property": "surface energy and work function", "of": {"face": "(1 0 -1 0)", "terminations": ["half a plane of Au, with Ga at 1.25 Å beneath it as cut", "half a plane of Au, with Zr at 1.25 Å beneath it as cut"]}, "method": {"name": "r²SCAN on a slab", "program": "dft", "known_error": "In our r²SCAN tests, work functions were 0.2 eV too low on average and up to 0.7 (37 faces of 16 crystals), and five elements' mean surface energies within 21% of measurement; compounds' are untested."}, "notes": ["The surface stress is rough: in our test on one face of a metal, it went from 0.8 to 1.9 N/m with the mesh and the thickness.", "The cut leaves half of one plane on each side, and a face that ends in a whole plane can have very different values.", "The cut breaks 20.3 Zr–Au (2.89 to 3.18 Å), 13.6 Zr–Ga (2.89 to 3.18 Å) and 10.2 Au–Ga (2.56 Å) bonds per nm², for the two new faces together.", "The slab's two sides differ, so its energy and stress are their means, and any pair of numbers is in the order of the terminations.", "The slab is bare and stoichiometric. A learned potential (PET-OMat) chose its cut and starting positions, from which r²SCAN relaxed it, with its middle held. A reconstruction may have been missed, and no other thickness was tried.", "The values leave out spin–orbit coupling."], "caution": "The crystal's structure or ground state is in some doubt; see the notes after the results.", "values": {"mean_surface_energy_J_per_m2": 1.89, "work_function_eV": [4.31, 4.62], "mean_tensile_surface_stress_averaged_over_directions_N_per_m": 2.4, "outer_atoms_move_out_from_slab_middle_A": [{"Au": -0.31}, {"Au": -0.06}]}, "structure": {"cell": {"a": 4.344, "c": 6.795}, "sites": [["Zr", "1a", 0, 0, 0], ["Zr", "1b", 0, 0, 0.5], ["Au", "2h", "1/3", "2/3", 0.2119], ["Ga", "2i", "2/3", "1/3", 0.2888]], "relaxed_in": "r²SCAN", "starting_structure": "a calculated one from the Materials Project", "slab": {"atoms": 48, "thickness_A": 15.0, "surface_cell": {"a": 6.8, "b": 8.69, "gamma": 90.0}}}, "ground_state": {"method": "r²SCAN", "program": "dft", "energy_above_hull_meV_per_atom": 0, "magnetic_order": "none"}, "notes_on_the_results": {"notes": ["Relaxing forms new Au–Au bonds of 2.80 Å.", "Another cut of this face gives 1.95 J/m², as the mean of its two sides.", "The remaining notes are on the crystal's structure and ground state.", "Learned potentials relaxed some other structures of this formula and put them higher, and DFT didn't calculate them, so one may still be lower."]}, "run_times": {"this_property": ["The learned potential PET-OMat, first guess at the structure, which DFT may not use (6 atoms): 15 s on 4 vCPUs (AMD EPYC).", "The learned potential PET-OMat, screening and relaxations of candidate slabs, 4 runs (at most 112 atoms): from 26 s (1 face) to 3.8 min (12 faces) on 16 vCPUs, summing to 6.2 min.", "r²SCAN relaxation in a fixed cell (12 atoms, 81 k-points, cell with vacuum, 5 steps): 25 s on 4 vCPUs (AMD EPYC 9R45).", "r²SCAN relaxation in a fixed cell, 5 runs (cell with vacuum): from 50 s (24 atoms, 54 k-points, 5 steps) to 6.1 min (60 atoms, 25 k-points, 7 steps) on 16 vCPUs (AMD EPYC), summing to 13 min.", "r²SCAN single point, 4 runs: from 17 s (6 atoms, 1,690 k-points) to 2.5 min (6 atoms, 1,820 k-points) on 4 vCPUs, summing to 5.1 min.", "r²SCAN single point, 8 runs: from 41 s (12 atoms, 1,040 k-points) to 4.5 min (60 atoms, 49 k-points, cell with vacuum) on 16 vCPUs (AMD EPYC), summing to 13 min.", "Together these used 9.0 vCPU-hours.", "These runs were for 6 cuts of its faces together."]}}